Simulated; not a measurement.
{"formula": "NaHIBr", "space_group": "Cm", "property": "electric field gradients and quadrupole couplings", "method": {"name": "r²SCAN+rVV10", "program": "dft", "known_error": "In our tests on 74 crystals, 83 quadrupole couplings of various elements lay typically 10% from the measured ones, and within 25% four times in five, though small ones can be far off."}, "notes": ["The gradients are for atoms at rest. Vzz is the tensor's principal value of largest size. A coupling is the size of eQVzz/h, for the isotope's tabulated quadrupole moment Q (Stone, IAEA, INDC(NDS)-0833, 2021).", "Spin–orbit coupling is left out, which can move the gradients at and beside I. In our tests it moved some heavy elements' by next to nothing, and Bi's in Bi₂Se₃ by over half.", "Our tests had no ²H.", "The remaining notes are on the crystal's structure and ground state.", "The gap of a halide in r²SCAN+rVV10 is typically 25 to 35% too narrow, by our tests.", "With spin–orbit coupling a gap in r²SCAN+rVV10 is usually too narrow, so it needn't be nearer the real one than the gap without."], "caution": "The crystal's structure or ground state is in some doubt; see the notes after the results.", "structure": {"cell": {"a": 7.329, "b": 4.788, "c": 7.483, "beta": 122.49}, "sites": [["Na", "2a", 0, 0, 0], ["H", "2a", 0.492, 0, 0.4588], ["I", "2a", 0.4875, 0, 0.7111], ["Br", "2a", 0.4767, 0, 0.2247]], "relaxed_in": "r²SCAN+rVV10", "starting_structure": "a calculated one from the Alexandria database"}, "values": {"sites": {"Na": {"Vzz_1e21_V_per_m2": -0.27, "asymmetry": 0.57, "isotope": "23Na", "quadrupole_coupling_size_MHz": 0.689, "highest_NQR_line_MHz": 0.363}, "H": {"Vzz_1e21_V_per_m2": 0.51, "asymmetry": 0.01, "isotope": "2H", "quadrupole_coupling_size_MHz": 0.035, "highest_NQR_line_MHz": 0.026}, "I": {"Vzz_1e21_V_per_m2": 41.4, "asymmetry": 0.03, "isotope": "127I", "quadrupole_coupling_size_MHz": 689, "highest_NQR_line_MHz": 207}, "Br": {"Vzz_1e21_V_per_m2": 30.0, "asymmetry": 0.08, "Vzz_axis": "along c (towards a neighbouring H)", "isotope": "79Br", "quadrupole_coupling_size_MHz": 224, "highest_NQR_line_MHz": 112}}}, "ground_state": {"method": "r²SCAN+rVV10", "program": "dft", "energy_above_hull_meV_per_atom": 68, "magnetic_order": "none"}, "notes_on_the_results": {"notes": ["By Löwdin's projections, Br's p orbital along the axis of Vzz holds 1.58 electrons, and the two across it 1.95 each on average. These counts move charge from anions to cations, so they compare only between sites with like neighbours, and to about 0.03 electron. In our tests such counts followed large changes of a gradient, but not always those of about 10%.", "The remaining notes are on the crystal's structure and ground state.", "The crystal's relaxation moved far from the starting structure."]}, "run_times": {"this_property": ["r²SCAN+rVV10 single point with electric field gradients (4 atoms, 360 k-points): 7 s on 4 vCPUs (AMD EPYC).", "r²SCAN+rVV10 single point (4 atoms, 360 k-points): 9 s on 4 vCPUs (AMD EPYC).", "Together these used 64 vCPU-seconds."]}}